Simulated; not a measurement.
{"formula": "CuAu4Zn7", "space_group": "P-1", "property": "orbital make-up of the electronic states", "method": {"name": "r²SCAN, with Löwdin's projections of the states", "program": "our DFT code", "known_error": "In our tests on 61 crystals, our DFT code and VASP agreed within 0.05 eV on a centre and 1 point on a share nine times in ten, but another choice of orbitals often changes a share by 10 to 60% of itself, and typically moves a centre by 0.1 eV, or by 0.3 for an early metal's d and 0.7 for a metal's p."}, "notes": ["Our DFT code projects the states on free atoms' orbitals, made orthogonal by Löwdin's method, and our own script averages over energy, so counts and shares are approximate.", "A shell's centre is the mean energy of the middle 80% of its filled states, over all its element's atoms, and its marks are the means around their 10% and 90% points. Its count includes its share of the bonds, so a formally empty shell has one too.", "In our tests against measurement (in arXiv:1505.05245 and arXiv:2007.11150), r²SCAN put the d states of Zn and Cd 1.6 to 3.2 eV too high.", "Energies are from the Fermi level, and states are counted down to −12 eV, or −17 for Zn 3d. A shell may have gaps between its marks, so its centre is a mean and needn't be a level. Weight in a distant band can pull a mark far out, and the centre too.", "Densities of states are of both spins, and are converged to about 5%, except beside narrow peaks and in dips. Those at the Fermi level are averaged over about 0.1 eV, so beside a steep edge they take in its tail.", "These states are calculated without spin–orbit coupling, which would split Au 5d."], "caution": "Some of these results are doubtful; see the notes after them.", "values": {"filled_shells": {"Cu 3d": {"electrons_per_atom": 9.8, "centre_eV": -3.2, "lower_mark_eV": -4.5, "upper_mark_eV": -2.5}, "Au 5d": {"electrons_per_atom": 9.8, "centre_eV": -5.27, "lower_mark_eV": -7.3, "upper_mark_eV": -3.7}, "Zn 3d": {"electrons_per_atom": 10.0, "centre_eV": -7.88, "lower_mark_eV": -8.4, "upper_mark_eV": -7.0}}, "states_at_the_fermi_level_per_eV_per_atom": 0.22, "mean_states_per_eV_per_atom_in_ranges_from_the_fermi_level": {"−1.5 to 0 eV": 0.26, "−0.3 to 0 eV": 0.24, "0 to 0.3 eV": 0.22, "0 to 1.5 eV": 0.22}, "shares_at_the_fermi_level_percent": {"Au 5d": 9, "Cu 3d": 2, "Zn 3d": 1, "the rest": 88}, "states_at_the_fermi_level_per_eV_per_atom_of_its_element": {"Cu 3d": 0.06, "Au 5d": 0.056, "Zn 3d": 0.005}}, "structure": {"cell": {"a": 4.979, "b": 5.443, "c": 7.173, "alpha": 108.2, "beta": 100.03, "gamma": 94.01}, "sites": [["Cu", "1a", 0, 0, 0], ["Au", "2i", 0.2267, 0.375, 0.6826], ["Au", "2i", 0.2903, 0.9292, 0.3145], ["Zn", "1c", 0, 0.5, 0], ["Zn", "2i", 0.1907, 0.8579, 0.6623], ["Zn", "2i", 0.2728, 0.4308, 0.3313], ["Zn", "2i", 0.4766, 0.2372, 0.0071]], "relaxed_in": "r²SCAN", "starting_structure": "a calculated one from the Alexandria database"}, "ground_state": {"method": "r²SCAN", "program": "our DFT code", "energy_above_hull_meV_per_atom": 37, "magnetic_order": "none"}, "notes_on_the_results": {"notes": ["Within 1.5 eV of the Fermi level the density of states, per eV and atom and averaged over about 0.1 eV, is highest (0.29) at −1.00 eV. Within 1.5 eV of the Fermi level it is lowest (0.20) at +1.30 eV.", "The rest of the states lies in shells that aren't named, such as most elements' outer s, or in no orbital, as between the atoms. At the Fermi level it is so large that the named shells are a poor description. Most metals' empty p shells aren't projected on, so their neighbours' counts and shares take in part of that weight."]}, "run_times": {"this_property": ["Our DFT code, r²SCAN single point with density of states (12 atoms, 294 k-points, 1,820-point k-mesh for the density of states): 90 s on 16 vCPUs (AMD EPYC)."]}}